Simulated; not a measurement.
{"film": "amorphous In–Ga–Zn oxide (In:Ga:Zn = 3:1:1)", "defect": "one H in an oxygen vacancy", "method": "Plane-wave PAW DFT in VASP 6.6.1, with the potentials In_d, Ga_d_GW, Zn, O and H, at 450 eV, in a periodic amorphous cell of about 72 metal atoms, made self-consistent at the one k-point (¼, ¼, ¼). Each run begins with a rough one in PBEsol, which in a charged cell gives a BRMIX warning, as it starts from neutral atoms. Every run is a single point at a structure that r²SCAN relaxed in our DFT code, in a cell that a learned potential had quenched. A defect's structure is a minimum from a search about one site. It needn't be the lowest there, nor its charge the stable one. The cell has one defect for about 100 O, and a uniform background cancels any charge. Its O are matched to the perfect film's by the least movement, which also names any vacant site, and a distance from the defect is from the nearest of that site and its H. r²SCAN and LAK are meta-GGAs, and HSE06 is a screened hybrid. A quadrupole coupling, as NMR sees it, is C_Q = eQV_zz/h, where V_zz is the largest principal value in size of the electric field gradient at the nucleus, with the atoms at rest and no spin. η is that tensor's asymmetry, from 0 to 1, and near 1 the sign of C_Q means little. Q is 2.85783 for ²H, −25.58 for ¹⁷O, 772 for ¹¹⁵In, 107 for ⁷¹Ga and 122 for ⁶⁷Zn, in mb (Pyykkö, Mol. Phys. 116, 1328, 2018), the last good to 8%. The cores are frozen, so their polarisation is left out. The atoms described are any H, any hydroxyl's O, the nearest metal to any H on metal and, where electrons are trapped, the nearby metal or pair of metals whose spheres gain most s electrons in r²SCAN. Beside an H, those must also match the metals that hold the electrons in our DFT code. If that leaves no O or no metal, the most changed one is added, which is that within 4 Å whose 1s level the defect moves most, up or down. In, Ga and Zn count as bonded to O within 2.65, 2.35 and 2.5 Å, and to H within 2.45, 2.2 and 2.25, and H to O within 1.3.", "film's_making": "The film is modelled by 8 cubic, periodic and stoichiometric cells of 168 atoms, with no surface and no hydrogen of their own. A learned potential cooled each from a melt, at 10 K/ps from 1,900 to 700 K, at no pressure. r²SCAN relaxed the cells to zero pressure, though a cube keeps a shear stress of about 1 GPa, and aged them: it put a vacancy (neutral, and +2) or a proton at each O, or a hydride beside each metal atom, relaxed, undid that and relaxed again, and kept any form that was over 0.04 eV lower with no O–O or metal–metal bond. A wider search can still find lower ones. A sputtered or ALD film isn't made so, and its structure may differ.", "known_errors": "Against PySCF's r²SCAN with all electrons in 11 small molecules, the gradients at In, Ga and Zn were on average 10 to 12% too small with the usual potentials, and 2 to 4% with semicore ones, which free the next s and p shells. With either they were about 4% too small at O, and 3% too large at H. In four cells of amorphous InGaZnO₄, semicore potentials raised In's by 10%, Ga's by 9% and Zn's by 4%. No value here is corrected for that. In five defects' cells with the usual potentials, a cutoff of 600 eV or four k-points moved an element's in r²SCAN by under 1% on average. No larger cell was tried, and no second code has repeated a film.", "lab_check": "Against seven measured couplings of Zn, Ga and O in crystalline oxides and hydroxides, r²SCAN's median miss was 20%, which misses our bar of 15%, LAK's 20% and HSE06's 18%. r²SCAN's were 20 to 26% too small at three Ga, 43% at the one Zn, and up to 17% too large at three O. With semicore potentials, which we tried afterwards, its median miss was 18%. We found none at In or H, or in a film.", "series": "Quadrupole couplings: single H atoms in oxygen vacancies in amorphous In–Ga–Zn oxide (In:Ga:Zn = 3:1:1)", "cell": {"name": "cell 5, site 99", "atoms_with_no_defect": "In42 Ga14 Zn14 O98", "side_Å": 13.07, "film's_density_g/cm³": 6.27}, "charge": "+1", "hydrogen_is": "H on metal", "metals_about_the_vacant_site_in_the_perfect_film": "In3Zn", "atoms_within_4_Å_of_the_defect_or_described_below,_by_their_numbers_in_this_cell,_xyz_in_Å": "the vacant site: -0.39 -1.57 0.48; H 167: 0.00 0.00 0.00; In 34: -1.02 0.30 1.50; O 120: 0.34 -1.19 2.21; In 16: 1.67 -1.11 0.55; Zn 61: -0.42 -3.17 2.03; In 40: -0.46 -3.22 -1.28; O 163: 0.39 0.88 -2.22; O 139: 0.18 -4.11 0.50; O 166: 1.49 -2.04 -1.31; O 112: -1.90 -0.33 -1.85; O 111: -2.49 -2.94 -0.69; O 89: -2.91 -0.47 1.01; O 143: 2.81 0.60 0.31; In 6: 1.99 1.72 -1.20; Ga 44: -3.04 -1.14 -0.66; O 77: -0.60 2.36 1.73; O 136: -2.10 -2.67 2.78; Ga 53: -1.38 1.54 -2.41; O 79: -1.96 2.62 -0.98; In 14: 1.12 -0.83 -3.22; O 122: 2.94 -1.95 1.97; O 158: 1.28 3.45 -0.33; O 147: -0.44 -2.43 -3.25; O 81: 0.31 -3.52 3.84; In 9: 1.65 -1.77 3.86", "nuclei": [{"nucleus": "²H of atom 167", "is": "an H on metal", "neighbours_(and_how_many_O_each_metal_has)": "In at 1.83 Å (4 O), In at 2.09 Å (4 O); nearest O at 2.42 and 2.53 Å", "C_Q_MHz": {"r²SCAN": 0.04, "LAK": 0.042, "HSE06": 0.041}, "η": {"r²SCAN": 0.44, "LAK": 0.44, "HSE06": 0.42}}, {"nucleus": "¹⁷O of atom 120", "is": "the most changed O within 4 Å", "neighbours_(and_how_many_O_each_metal_has)": "Zn at 2.12 Å (4 O), In at 2.12 Å (4 O), In at 2.14 Å (4 O), In at 2.18 Å (6 O)", "from_the_defect_Å": 1.92, "in_the_perfect_film": "In at 2.08 Å (5 O), In at 2.12 Å (6 O), In at 2.26 Å (5 O)", "moved_from_there_Å": 1.11, "in_the_perfect_film_in_r²SCAN": {"C_Q_MHz": -4.01, "η": 0.79}, "C_Q_MHz": {"r²SCAN": 1.85, "LAK": 1.8, "HSE06": 1.93}, "η": {"r²SCAN": 0.77, "LAK": 0.69, "HSE06": 0.82}}, {"nucleus": "¹¹⁵In of atom 34", "is": "the nearest metal to an H on metal", "neighbours": "O at 2.10, 2.11, 2.14 and 2.20 Å; H at 1.83 Å; nearest metal In at 3.18 Å", "from_the_defect_Å": 1.83, "in_the_perfect_film": "O at 2.08, 2.11, 2.15, 2.18 and 2.22 Å; nearest metal In at 3.14 Å", "moved_from_there_Å": 0.25, "in_the_perfect_film_in_r²SCAN": {"C_Q_MHz": 366, "η": 0.44}, "C_Q_MHz": {"r²SCAN": 192, "LAK": 190, "HSE06": 203}, "η": {"r²SCAN": 0.95, "LAK": 0.98, "HSE06": 0.96}}], "other_atoms_within_4_Å": {"columns": "the atom (and its neighbours), its distance from the defect in Å, C_Q in MHz in the perfect film in r²SCAN, the same here in r²SCAN, LAK and HSE06, and η here in r²SCAN", "rows": ["In 16 (4 O and 1 H, was 5 O) 2.09 -163 -133 -131 -140 0.61", "Zn 61 (4 O) 2.23 30.9 -25.2 -25.4 -26.5 0.88", "In 40 (5 O, was 6 O) 2.41 -190 -222 -220 -236 0.48", "O 163 (In2Ga) 2.41 5.50 6.30 5.97 6.57 0.11", "O 139 (InZn2) 2.60 4.20 5.21 4.78 5.42 0.29", "O 166 (In3Zn) 2.64 -2.22 2.35 2.20 2.49 0.59", "O 112 (InGa2) 2.67 5.61 4.85 4.61 5.04 0.45", "O 111 (In2Ga) 2.77 4.96 5.53 5.16 5.78 0.49", "O 89 (In2Ga) 2.80 5.85 5.90 5.52 6.12 0.33", "O 143 (In2Zn) 2.89 5.35 5.64 5.20 5.91 0.49", "In 6 (5 O) 2.89 168 191 190 203 0.07", "Ga 44 (4 O) 2.91 14.0 -13.2 -13.3 -13.8 0.26", "O 77 (In4) 2.99 3.30 3.66 3.45 3.79 0.31", "O 136 (In3Zn) 3.07 -2.60 2.29 2.15 2.28 0.90", "Ga 53 (5 O) 3.18 11.1 10.5 10.6 10.8 0.78", "O 79 (InGa2) 3.42 5.38 5.23 4.80 5.51 0.80", "In 14 (6 O) 3.51 -122 -189 -188 -201 0.25", "O 122 (In3) 3.66 3.38 3.54 3.23 3.75 0.60", "O 158 (In3) 3.69 2.65 2.81 2.43 3.11 0.40", "O 147 (In4) 3.83 -1.59 1.34 1.20 1.44 0.78", "O 81 (In3Zn) 3.95 -1.66 -1.16 -1.05 -1.27 0.49", "In 9 (6 O) 3.95 127 121 120 126 0.61"]}, "run_times": ["r²SCAN ground state, with core levels and field gradients, in VASP, 2 runs (168 atoms): 849 to 1,169 s each on 16 vCPUs (AMD EPYC).", "LAK ground state, with core levels and field gradients, in VASP (168 atoms): 537 s on 16 vCPUs (AMD EPYC).", "HSE06 ground state, with core levels and field gradients, in VASP (168 atoms): 4,142 s on 16 vCPUs (AMD EPYC)."]}